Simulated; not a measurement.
{"formula": "AgTaF6", "space_group": "P-31c", "property": "phonon spectrum", "method": {"name": "harmonic phonons by finite displacements in r²SCAN", "program": "The DFT code for the forces and phonopy 4.13 for the interpolation, with our own scripts for the force constants and sums", "known_error": "In our tests of r²SCAN on insulators without moments, the highest optical frequency at Γ, without any longitudinal shift, was typically 1.3% from the measured one (91 crystals) and the entropy at 298 K 1.2% (62), with nine in ten within about 6 and 4%, but one soft polar mode was 30% too low."}, "notes": ["The force constants are from frozen waves at 4 distinct wavevectors, on a superlattice that is at least 10 Å across.", "The LO–TO splitting is from Born charges and ε∞ found by perturbation theory with r²SCAN.", "The sums over the modes are given whether or not the crystal survives to each temperature, and leave out anharmonicity and thermal expansion.", "An instability between the calculated wavevectors could be missed, as could a weak one to a uniform strain.", "The Debye temperature is that of a Debye spectrum with the same mean frequency, and can lie far from the usual one, which rests on the sound waves.", "Wavevectors q are in the reciprocal axes of the conventional cell.", "The values leave out spin–orbit coupling.", "The remaining notes are on the crystal's structure and ground state.", "r²SCAN puts Cu's and Ag's filled d levels too high, so such a compound's gap is typically 1 to 2 eV too narrow, and can close.", "With spin–orbit coupling a gap in r²SCAN is usually too narrow, so it needn't be nearer the real one than the gap without."], "caution": "Some of these results are doubtful; see the notes after them.", "structure": {"cell": {"a": 5.284, "c": 10.812}, "sites": [["Ag", "2c", "1/3", "2/3", 0.25], ["Ta", "2b", 0, 0, 0], ["F", "12i", 0.0047, 0.2957, 0.103]], "relaxed_in": "r²SCAN", "starting_structure": "a calculated one from the Alexandria database"}, "values": {"has_imaginary_modes": false, "highest_frequency_cm-1": 686, "optical_frequencies_at_gamma_cm-1": [37, 37, 40, 40, 56, 62, 68, 68, 73, 73, 90, 98, 98, 123, 123, 126, 133, 133, 155, 179, 180, 203, 207, 207, 215, 215, 232, 268, 268, 273, 273, 278, 278, 540, 540, 549, 549, 565, 565, 572, 573, 573, 661, 684, 686], "frequencies_at_zone_boundary_cm-1": {"M": [16, 18, 24, 27, 36, 43, 45, 50, 59, 59, 77, 77, 78, 83, 94, 99, 122, 126, 130, 131, 143, 145, 150, 159, 201, 225, 228, 228, 241, 243, 259, 265, 268, 271, 280, 280, 548, 548, 560, 572, 573, 574, 576, 577, 604, 631, 682, 683], "A": [21, 21, 21, 21, 31, 31, 53, 53, 53, 53, 84, 84, 89, 89, 89, 89, 128, 128, 128, 128, 142, 142, 187, 187, 211, 211, 211, 211, 230, 230, 271, 271, 271, 271, 278, 278, 544, 544, 544, 544, 570, 570, 570, 570, 660, 660, 685, 685], "L": [21, 21, 28, 28, 33, 33, 50, 50, 60, 60, 70, 70, 86, 86, 100, 100, 117, 117, 136, 136, 143, 143, 154, 154, 214, 214, 228, 228, 242, 242, 263, 263, 270, 270, 280, 280, 552, 552, 561, 561, 575, 575, 577, 577, 618, 618, 683, 683]}, "dispersion_cm-1": {"(ζ, 0, 0)": {"ζ = 0": [0, 0, 0, 37, 38, 40, 40, 56, 62, 68, 68, 73, 86, 90, 98, 98, 123, 124, 126, 133, 133, 155, 179, 180, 203, 207, 212, 215, 232, 240, 268, 268, 273, 273, 278, 278, 540, 545, 549, 565, 565, 572, 573, 573, 633, 661, 684, 686], "ζ = 1/4*": [12, 24, 24, 31, 31, 37, 43, 56, 61, 64, 65, 77, 79, 93, 95, 97, 121, 124, 132, 138, 140, 142, 165, 169, 201, 218, 219, 228, 228, 239, 269, 270, 270, 274, 277, 277, 547, 547, 558, 563, 564, 572, 574, 579, 631, 636, 683, 685], "ζ = 1/2": [16, 18, 24, 27, 36, 43, 45, 50, 59, 59, 77, 77, 78, 83, 94, 99, 122, 126, 130, 131, 143, 145, 150, 159, 201, 225, 228, 228, 241, 243, 259, 265, 268, 271, 280, 280, 548, 548, 560, 572, 573, 574, 576, 577, 604, 631, 682, 683]}, "(ζ, ζ, 0)": {"ζ = 0": [0, 0, 0, 37, 38, 40, 40, 56, 62, 68, 68, 73, 86, 90, 98, 98, 123, 124, 126, 133, 133, 155, 179, 180, 203, 207, 212, 215, 232, 240, 268, 268, 273, 273, 278, 278, 540, 545, 549, 565, 565, 572, 573, 573, 633, 661, 684, 686], "ζ = 1/3*": [23, 23, 23, 24, 34, 34, 54, 55, 55, 65, 65, 69, 86, 93, 93, 103, 103, 121, 138, 140, 140, 146, 146, 157, 202, 225, 233, 233, 237, 237, 259, 266, 273, 273, 277, 277, 549, 558, 558, 566, 567, 567, 583, 583, 614, 614, 683, 683], "ζ = 1/2": [16, 18, 24, 27, 36, 43, 45, 50, 59, 59, 77, 77, 78, 83, 94, 99, 122, 126, 130, 131, 143, 145, 150, 159, 201, 225, 228, 228, 241, 243, 259, 265, 268, 271, 280, 280, 548, 548, 560, 572, 573, 574, 576, 577, 604, 631, 682, 683]}, "(0, 0, ζ)": {"ζ = 0": [0, 0, 0, 37, 37, 40, 40, 56, 62, 68, 68, 73, 73, 98, 98, 101, 123, 123, 126, 133, 133, 155, 180, 191, 207, 207, 215, 215, 229, 232, 268, 268, 273, 273, 278, 278, 540, 540, 549, 549, 565, 565, 573, 573, 660, 661, 684, 686], "ζ = 1/4*": [11, 11, 16, 30, 30, 45, 46, 46, 61, 61, 72, 80, 80, 95, 96, 96, 125, 125, 132, 132, 132, 151, 182, 190, 208, 208, 214, 214, 229, 231, 269, 269, 273, 273, 278, 278, 541, 541, 547, 547, 567, 567, 572, 572, 660, 661, 685, 686], "ζ = 1/2": [21, 21, 21, 21, 31, 31, 53, 53, 53, 53, 84, 84, 89, 89, 89, 89, 128, 128, 128, 128, 142, 142, 187, 187, 211, 211, 211, 211, 230, 230, 271, 271, 271, 271, 278, 278, 544, 544, 544, 544, 570, 570, 570, 570, 660, 660, 685, 685]}}, "density_of_states": {"bin_width_cm-1": 40, "percent_of_modes": [12, 13, 10, 13, 2, 11, 13, 0, 0, 0, 0, 0, 0, 6, 10, 4, 1, 4]}, "mean_frequency_cm-1": 252, "mean_frequency_by_element_cm-1": {"Ag": 78, "Ta": 170, "F": 295}, "debye_temperature_of_the_mean_frequency_K": 484, "widest_gap_cm-1": 260, "branch_groups": [{"branches": 24, "range_cm-1": [0, 191], "kinetic_energy_percent": {"F": 60, "Ag": 24, "Ta": 16}}, {"branches": 6, "range_cm-1": [201, 244], "kinetic_energy_percent": {"F": 78, "Ta": 20}}, {"branches": 6, "range_cm-1": [259, 280], "kinetic_energy_percent": {"F": 99}}, {"branches": 8, "range_cm-1": [540, 586], "kinetic_energy_percent": {"F": 91}}, {"branches": 2, "range_cm-1": [604, 661], "kinetic_energy_percent": {"F": 88, "Ta": 12}}, {"branches": 2, "range_cm-1": [680, 686], "kinetic_energy_percent": {"F": 100}}], "zero_point_energy_meV_per_atom": 46.9, "vibrational_free_energy_meV_per_atom": {"50 K": 45, "100 K": 40, "200 K": 18, "298 K": -12, "600 K": -144, "1000 K": -376}, "vibrational_entropy_J_per_K_mol_atoms": {"50 K": 7.2, "100 K": 14.6, "200 K": 25.6, "298 K": 33.6, "600 K": 49.4, "1000 K": 61.7}, "isochoric_heat_capacity_J_per_K_mol_atoms": {"50 K": 8.2, "100 K": 13.3, "200 K": 18.5, "298 K": 21.1, "600 K": 23.7, "1000 K": 24.5}, "isochoric_specific_heat_at_298_K_J_per_g_K": 0.418, "mean_on_site_force_constant_N_per_m": {"Ag": 54, "Ta": 711, "F": 149}, "rms_displacement_along_one_axis_at_298_K_Å": null, "rms_displacement_along_one_axis_at_0_K_Å": null, "rms_displacement_by_axis_at_298_K_Å": null}, "ground_state": {"method": "r²SCAN", "program": "dft", "energy_above_hull_meV_per_atom": 6, "magnetic_order": "none"}, "notes_on_the_results": {"notes": ["No mode is imaginary at the wavevectors that were calculated. Between them the interpolation dips to 7i cm⁻¹ in a few modes, which is probably its own error. Calculated directly at q = (1/8, 1/8, 3/8), where it gave 7i, the lowest mode is 13 cm⁻¹.", "The optical frequencies at Γ are without the shift of the longitudinal modes, which takes none above the highest.", "The zone's boundary is listed only where a wave doubles the cell. The softest mode there has 42% of its kinetic energy on Ta, 34% on Ag and 24% on F, and moves the atoms mostly perpendicular to c. Ag moves furthest.", "The displacements are unsettled and may be far off, and the sums at 50 to 200 K are less sure than the rest, since they rest on the longest waves, which the interpolation makes too soft.", "The dispersion's lines are in the reciprocal axes of the conventional cell, and run from Γ up to the wave that doubles the primitive cell. A point with * is interpolated, which is least sure for the lowest branches, and can make a real mode imaginary. At ζ = 0 the longitudinal modes have their shift for that direction. Here the interpolation may well make the lowest modes too soft.", "The remaining notes are on the crystal's structure and ground state.", "The crystal lies 6 meV per atom above another structure of this formula, a measured one (COD 1509333) in space group P4_2/mcm."]}, "run_times": {"this_property": ["r²SCAN single point, 2 runs (16 atoms): 12 s (96 k-points) and 16 s (72 k-points) on 4 vCPUs (AMD EPYC).", "r²SCAN single point, 54 runs: from 9 s (16 atoms, 96 k-points) to 85 s (128 atoms, 9 k-points) on 16 vCPUs (AMD EPYC), summing to 28 min.", "r²SCAN DFPT permittivity and Born charges with their ground state (16 atoms, 48 k-points, further k-points of its own for the field's response): 15 s on 16 vCPUs (AMD EPYC).", "phonopy, phonon spectrum and thermal properties from given force constants (16 atoms): 11 s on 4 vCPUs (Intel Xeon).", "phonopy, phonon density of states from given force constants (16 atoms): 5 s on 4 vCPUs (Intel Xeon).", "phonopy, phonon dispersion from given force constants (16 atoms): 2 s on 4 vCPUs (Intel Xeon).", "Together these used 7.6 vCPU-hours."]}}